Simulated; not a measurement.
{"formula": "Y3Fe5O12", "space_group": "Ia-3d", "property": "magnetic ground state among collinear orders", "method": {"name": "r²SCAN+U (U = 2.5 eV on Fe)", "program": "dft", "known_error": "On oxides and halides with a U in our tests, it told rightly whether a magnet has a net moment or is an antiferromagnet in 158 of 184, missed measured ordered moments by 0.3 μB on average, and gave an order to 10 of 11 that really have none. Its competing phases and elements may have used any of our builds. Put on one zero, their energies agreed within 0.13 meV per atom in nine of ten, but about one magnetic run in fifty ended in another state."}, "notes": ["The moments are spins alone, and a site's is that within a sphere whose radius is about 0.4 of its atom's shortest bond.", "A label such as Fe1 counts that element's sites, in the structure's order.", "In our tests on oxides, the gap in r²SCAN with a U missed measured ones by 0.5 eV on average, and was about as often too wide as too narrow."], "caution": "Some of these results are doubtful; see the notes after them.", "structure": {"cell": {"a": 12.393}, "sites": [["Y", "24c", 0.125, 0, 0.25], ["Fe", "16a", 0, 0, 0], ["Fe", "24d", 0.375, 0, 0.25], ["O", "96h", 0.0268, 0.0569, 0.6507]], "relaxed_in": "r²SCAN+U (U = 2.5 eV on Fe)", "starting_structure": "a measured one from the Crystallography Open Database"}, "values": {"magnetic_order": "ferrimagnetic", "kind_of_order_is_decided_in_this_method": true, "net_moment_μB_per_formula_unit": 5.0, "magnetisation_T": 0.24, "site_moments_μB": {"Fe1": -3.98, "Fe2": 3.71, "O": 0.07}, "list_of_orders": [{"order": "the ground state's order (spins opposed in all of the Fe1–Fe2 pairs at 3.47 Å, none of the Fe2–Fe2 pairs at 3.81 Å and none of the Fe1–Fe1 pairs at 5.38 Å)", "energy_meV_per_magnetic_atom": -185}, {"order": "spins opposed in 5/6 of the Fe1–Fe2 pairs at 3.47 Å, 1/4 of the Fe2–Fe2 pairs at 3.81 Å and 1/4 of the Fe1–Fe1 pairs at 5.38 Å", "energy_meV_per_magnetic_atom": -161}, {"order": "spins opposed in 3/4 of the Fe1–Fe2 pairs at 3.47 Å, half of the Fe2–Fe2 pairs at 3.81 Å and 5/8 of the Fe1–Fe1 pairs at 5.38 Å", "energy_meV_per_magnetic_atom": -151}, {"order": "parallel spins", "energy_meV_per_magnetic_atom": 0}]}, "measured": ["The measured magnetic order is ferrimagnetic, at 10 to 300 K, by inelastic polarised neutron scattering, on a single crystal (Nambu and Shamoto, arXiv:2106.15752, 2021).", "The measured net moment is about 5 μB per formula unit, at 5.5 K, by vibrating-sample magnetometry, on a single crystal (Kikkawa et al., arXiv:1706.07559, 2017).", "A real order can be non-collinear, or repeat over a longer distance than any of the few arrangements that are calculated.", "A measured moment includes the orbital part, which a calculation without spin–orbit coupling leaves out.", "Measured: ordered moment 0.032 μB (garnet, for O, 298 K, polarized neutron diffraction).", "Measured: saturation magnetisation 0.18 T (garnet).", "Measured: saturation magnetisation 0.175 T (garnet, 293 K).", "Measured: saturation moment per atom 0.251 μB (garnet, 0 K).", "Measured: saturation moment per atom 0.25 μB (garnet, single crystal, 5.5 K, vibrating sample magnetometry).", "Measured: saturation moment per atom 0.25 μB (garnet, 0 K)."], "ground_state": {"method": "r²SCAN+U", "program": "dft", "energy_above_hull_meV_per_atom": 0}, "notes_on_the_results": {"notes": ["By their coarse meshes of k-points, the list's energies can be several meV off.", "Spins are opposed in all of the Fe1–Fe2 pairs at 3.46 Å and in none of the Fe2–Fe2 pairs at 3.79 Å.", "This is the lowest state found from 79 collinear starts. The list's distances and energies, per Fe, are from rougher runs with fewer k-points, on the structure relaxed from parallel spins. With the two compared states relaxed and with the full k-points, this state lies 191 meV per Fe below parallel spins. The list leaves out further states, from −149 up."]}}